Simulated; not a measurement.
{"formula": "Zr2Zn", "space_group": "I4/mmm", "property": "phonon spectrum", "method": {"name": "harmonic phonons by finite displacements in r²SCAN", "program": "The DFT code for the forces and phonopy 4.13 for the interpolation, with our own scripts for the force constants and sums", "known_error": "In our tests on crystals that r²SCAN makes metals without moments, the entropy at 298 K was typically 2% from the measured one and at worst 13% too low (13 crystals), the highest optical frequency at Γ, without any longitudinal shift, typically 4% and at worst 14% (14), and the zone's boundary wasn't tested."}, "notes": ["The force constants are from frozen waves at 13 distinct wavevectors, on a superlattice that is at least 13 Å across. The softest waves were calculated again with more k-points.", "The electrons are smeared by 0.15 eV, which weakens any anomaly that comes from the Fermi surface.", "The sums over the modes are given whether or not the crystal survives to each temperature, and leave out anharmonicity, thermal expansion and the electrons' part.", "The k-points can move a metal's low modes far: in our tests a denser mesh raised one by half in one metal, and made a large imaginary one real in another.", "An instability that the Fermi surface causes between the calculated wavevectors could be missed, as could a weak one to a uniform strain.", "The Debye temperature is that of a Debye spectrum with the same mean frequency, and can lie far from the usual one, which rests on the sound waves.", "The dispersion's lines are in the reciprocal axes of the conventional cell, and run from Γ up to the wave that doubles the primitive cell. A point with * is interpolated, which is least sure for the lowest branches, and can make a real mode imaginary.", "Wavevectors q are in the reciprocal axes of the conventional cell."], "values": {"has_imaginary_modes": false, "highest_frequency_cm-1": 208, "optical_frequencies_at_gamma_cm-1": [151, 151, 160, 160, 164, 202], "frequencies_at_zone_boundary_cm-1": {"q = (1/2, 0, 1/2)": [23, 86, 110, 111, 120, 141, 176, 183, 206], "q = (1/2, 1/2, 0)": [75, 97, 135, 152, 163, 167, 172, 199, 208], "q = (0, 0, 1)": [84, 84, 99, 99, 109, 111, 177, 177, 189]}, "dispersion_cm-1": {"(ζ, 0, 0)": {"ζ = 0": [0, 0, 0, 151, 151, 160, 160, 164, 202], "ζ = 1/4*": [49, 78, 101, 117, 131, 138, 154, 200, 202], "ζ = 1/2": [61, 77, 88, 110, 141, 145, 160, 197, 200], "ζ = 3/4*": [40, 53, 84, 108, 156, 160, 170, 179, 186], "ζ = 1": [84, 84, 99, 99, 109, 111, 177, 177, 189]}, "(ζ, ζ, 0)": {"ζ = 0": [0, 0, 0, 151, 151, 160, 160, 164, 202], "ζ = 1/8*": [43, 57, 78, 115, 144, 162, 163, 186, 199], "ζ = 1/4": [74, 74, 111, 114, 142, 174, 176, 193, 193], "ζ = 3/8*": [79, 92, 102, 140, 174, 178, 180, 190, 191], "ζ = 1/2": [75, 97, 135, 152, 163, 167, 172, 199, 208]}, "(0, 0, ζ)": {"ζ = 0": [0, 0, 0, 151, 151, 160, 160, 164, 202], "ζ = 1/4*": [25, 25, 32, 142, 142, 158, 165, 165, 203], "ζ = 1/2": [49, 49, 61, 128, 128, 145, 171, 171, 200], "ζ = 3/4*": [70, 70, 87, 112, 112, 129, 176, 176, 193], "ζ = 1": [84, 84, 99, 99, 109, 111, 177, 177, 189]}}, "density_of_states": {"bin_width_cm-1": 20, "percent_of_modes": [0, 2, 5, 8, 11, 11, 11, 13, 17, 19, 3]}, "mean_frequency_cm-1": 136, "mean_frequency_by_element_cm-1": {"Zr": 141, "Zn": 128}, "debye_temperature_of_the_mean_frequency_K": 261, "widest_gap_cm-1": 0, "zero_point_energy_meV_per_atom": 25.3, "vibrational_free_energy_meV_per_atom": {"50 K": 25, "100 K": 20, "200 K": -3, "298 K": -37, "600 K": -185, "1000 K": -441}, "vibrational_entropy_J_per_K_mol_atoms": {"50 K": 4.5, "100 K": 14.0, "200 K": 28.4, "298 K": 37.8, "600 K": 54.9, "1000 K": 67.5}, "isochoric_heat_capacity_J_per_K_mol_atoms": {"50 K": 9.0, "100 K": 18.0, "200 K": 22.9, "298 K": 24.0, "600 K": 24.7, "1000 K": 24.9}, "isochoric_specific_heat_at_298_K_J_per_g_K": 0.29, "mean_on_site_force_constant_N_per_m": {"Zr": 118, "Zn": 71}, "rms_displacement_along_one_axis_at_298_K_Å": {"Zr": 0.089, "Zn": 0.114}, "rms_displacement_along_one_axis_at_0_K_Å": {"Zr": 0.04, "Zn": 0.049}, "rms_displacement_by_axis_at_298_K_Å": {"Zr": {"c": 0.091, "perpendicular to c": 0.087}, "Zn": {"c": 0.107, "perpendicular to c": 0.117}}}, "structure": {"cell": {"a": 3.289, "c": 11.32}, "sites": [["Zr", "4e", 0, 0, 0.3439], ["Zn", "2a", 0, 0, 0]], "relaxed_in": "r²SCAN", "starting_structure": "a calculated one from the Materials Project"}, "ground_state": {"method": "r²SCAN", "program": "dft", "energy_above_hull_meV_per_atom": 18, "magnetic_order": "none"}, "notes_on_the_results": {"notes": ["The zone's boundary is listed only where a wave doubles the cell. The softest mode there has 57% of its kinetic energy on Zn and 43% on Zr. Zn moves furthest.", "The spectrum has no gap wider than 6 cm⁻¹."]}, "run_times": {"this_property": ["r²SCAN single point, 2 runs (3 atoms): 15 s (4,096 k-points) and 27 s (9,216 k-points) on 4 vCPUs (AMD EPYC).", "r²SCAN single point, 39 runs: from 21 s (3 atoms, 4,096 k-points) to 3.8 min (12 atoms, 1,024 k-points) on 16 vCPUs, summing to 50 min.", "phonopy, phonon spectrum and thermal properties from given force constants (3 atoms): 2 s on 4 vCPUs (Intel Xeon).", "phonopy, phonon density of states from given force constants (3 atoms): 1 s on 4 vCPUs (Intel Xeon).", "phonopy, phonon dispersion from given force constants (3 atoms): 1 s on 4 vCPUs (Intel Xeon).", "Together these used 13 vCPU-hours."]}}